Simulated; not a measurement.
{"formula": "ScTe", "space_group": "P-6m2", "property": "orbital make-up of the electronic states", "method": {"name": "r²SCAN+rVV10, with Löwdin's projections of the states", "program": "our DFT code", "known_error": "In our tests on 61 crystals, our DFT code and VASP agreed within 0.05 eV on a centre and 1 point on a share nine times in ten, but another choice of orbitals often changes a share by 10 to 60% of itself, and typically moves a centre by 0.1 eV, or by 0.3 for an early metal's d and 0.7 for a metal's p."}, "notes": ["Our DFT code projects the states on free atoms' orbitals, made orthogonal by Löwdin's method, and our own script averages over energy, so counts and shares are approximate.", "A shell's centre is the mean energy of the middle 80% of its filled states, over all its element's atoms, and its marks are the means around their 10% and 90% points. Its count includes its share of the bonds, so a formally empty shell has one too.", "Energies are from the Fermi level, and states are counted down to −17 eV. A shell may have gaps between its marks, so its centre is a mean and needn't be a level. Weight in a distant band can pull a mark far out, and the centre too.", "Densities of states are of both spins, and are converged to about 5%, except beside narrow peaks and in dips. Those at the Fermi level are averaged over about 0.1 eV, so beside a steep edge they take in its tail.", "The rest of the states lies in shells that aren't named, such as most elements' outer s, or in no orbital, as between the atoms. Most metals' empty p shells aren't projected on, so their neighbours' counts and shares take in part of that weight.", "The d shell of Sc is wide enough to take in part of the neighbours' states, so its weight in the filled states and at the Fermi level can be too high.", "These states are calculated without spin–orbit coupling, which would split Te 5p.", "The remaining notes are on the crystal's structure and ground state.", "r²SCAN+rVV10 can give a metal moments that are too large, or that the real one lacks, and can choose the wrong order."], "caution": "The crystal's structure or ground state is in some doubt; see the notes after the results.", "structure": {"cell": {"a": 3.912, "c": 3.817}, "sites": [["Sc", "1a", 0, 0, 0], ["Te", "1d", "1/3", "2/3", 0.5]], "relaxed_in": "r²SCAN+rVV10", "starting_structure": "a calculated one from the Alexandria database"}, "values": {"filled_shells": {"Sc 3d": {"electrons_per_atom": 2.0, "centre_eV": -2.37, "lower_mark_eV": -7.0, "upper_mark_eV": -0.3}, "Te 5s": {"electrons_per_atom": 1.7, "centre_eV": -12.27, "lower_mark_eV": -12.9, "upper_mark_eV": -11.0}, "Te 5p": {"electrons_per_atom": 4.6, "centre_eV": -3.92, "lower_mark_eV": -5.6, "upper_mark_eV": -2.4}}, "states_at_the_fermi_level_per_eV_per_atom": 0.32, "mean_states_per_eV_per_atom_in_ranges_from_the_fermi_level": {"−1.5 to 0 eV": 0.33, "−0.3 to 0 eV": 0.31, "0 to 0.3 eV": 0.45, "0 to 1.5 eV": 0.78}, "shares_at_the_fermi_level_percent": {"Sc 3d": 88, "Te 5p": 4, "the rest": 9}, "states_at_the_fermi_level_per_eV_per_atom_of_its_element": {"Sc 3d": 0.56, "Te 5s": 0.002, "Te 5p": 0.023}}, "ground_state": {"method": "r²SCAN+rVV10", "program": "our DFT code", "energy_above_hull_meV_per_atom": 57, "magnetic_order": "ferromagnetic"}, "notes_on_the_results": {"notes": ["Within 1.5 eV of the Fermi level the density of states, per eV and atom and averaged over about 0.1 eV, is highest (1.55) at the upper end of that range. Within 1.5 eV of the Fermi level it is lowest (0.002) at −1.45 eV.", "The remaining notes are on the crystal's structure and ground state.", "The crystal lies 57 meV per atom above another structure of this formula, one from the Materials Project in space group P6_3/mmc."]}, "run_times": {"this_property": ["Our DFT code, r²SCAN+rVV10 single point with density of states (2 atoms, 1,089 k-points, 6,137-point k-mesh for the density of states, spin-polarised): 35 s on 4 vCPUs (AMD EPYC)."]}}